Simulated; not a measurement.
{"fragment": "SiCl2CH3", "formula": "SiCH3Cl2", "face": "Mo₅Si₃(110)", "about": "Part of a network of reactions for the thermal atomic layer deposition of Mo5Si3 on itself. The slab was cut from the crystal at rev-vdW-DF2's lattice (a = 9.661, c = 4.905 Å), and is 6.8 Å thick, with its lowest 39% of atoms held and Si outermost. In rev-vdW-DF2 it had the lowest surface energy of 18 endings of 3 low-index faces that aren't polar, each in its smallest cell, at chemical potentials midway between those of the film's equilibria with its two neighbouring solids. In rev-vdW-DF2's tests of this slab with Cl, CO and an adatom, a finer k-mesh than the energies' moved an energy of adsorption by up to 0.01 eV (0.7%), a wider cell (where the site was the same) by 0.010 eV (0.5%), and more held layers by 0.11 eV (5.8%), where the percentages are of those energies' mean size.", "method": "Plane-wave PAW DFT. rev-vdW-DF2 made the structures and vibrations, from starts that learned potentials proposed, and r²SCAN+rVV10, optB88-vdW and RPBE are single points on those structures. optB88-vdW is close kin to rev-vdW-DF2, so their agreement shows little, and RPBE has no dispersion, so it binds large fragments too weakly. A star marks what is adsorbed. Each fragment is alone in its cell on a clean face, where a film that grows is crowded and rough. Energies are electronic, with no zero-point energy unless they say so. The slab is Mo30Si24, with its lowest 21 atoms held, in a cell of 1.01 nm² by 25 Å, with a dipole correction. Its k-mesh is 2×2 shifted for structures and 3×3 for energies, which are extrapolated from a Gaussian smearing of 0.2 eV. Each energy had a search for lower electronic states. rev-vdW-DF2's also tested for a magnet, and the other methods have spin only where it found one. Free molecules and solids were relaxed in rev-vdW-DF2 too, in cells and meshes of their own, and each method has one cutoff for them and the slab. Atoms count as bonded within 1.22 times the sum of their covalent radii plus 0.1 Å, and hollows of different stacking aren't told apart. Wavenumbers are with the slab held still, so by the reduced mass the stretch of a bond to one of its atoms is too low, by up to about half where that atom is much the lighter.", "search": "The learned potential PET-MAD relaxed 112 starts, which were made by docking it at random sites. It then tried 64 changes to the lowest. Another learned potential relaxed 144 more starts. DFT relaxed 5 of the proposed structures.", "known_errors": ["Against 9 binding energies of H, O and small molecules on Ru, Rh and Ir, derived from measurements, the mean absolute error was 0.33 eV (29% of the mean size) in rev-vdW-DF2, 0.49 (43%) in r²SCAN+rVV10, 0.33 (29%) in optB88-vdW and 0.29 (25%) in RPBE. In rev-vdW-DF2, all of them were too strong. RPBE's error is mostly that of NH₃ and two alkanes, which it binds too weakly or not at all. In rev-vdW-DF2, 7 differences between them of over 0.2 eV (0.61 on average) were 25% off, and 100% had the right sign. So rev-vdW-DF2 missed our pass mark (0.2 eV and 25%, with differences under 50% off and 85% right in sign). Trends between faces are barely tested. No measured case had a halogen, a precursor or a large ligand, or was on Mo or a compound.", "A random 75 early fragments were searched again, about three times as hard and from another seed. In rev-vdW-DF2 that found a state over 0.1 eV lower (3% of a mean formation energy) in 6 of them, by at most 0.8 eV. The larger ones among them had had about 50 to 65 starts on PET-MAD, where later ones have 112."], "first_starts_that_became_something_else_on_PET-MAD": {"SiClCH3* + Cl*": 9, "SiCH3* + 2 Cl*": 3}, "formation_energy_eV": {"reaction": "CH4(g) + SiH4(g) + 2 HCl(g) → SiCl2CH3* + 3.5 H2(g)", "rev-vdW-DF2": -2.55, "r²SCAN+rVV10": -2.58, "optB88-vdW": -2.61, "RPBE": -1.21, "range": "1.40 eV, 63% of their mean size (0.06 eV without RPBE)", "signs": "agree"}, "in_rev-vdW-DF2": {"bonded": "Si to 1 Mo; Cl to 1 Mo", "bonds_to_the_slab_Å": {"Si5–Mo(s)": [2.5], "Cl6–Mo(s)": [2.62]}, "own_bonds_Å": {"C1–H2": 1.1, "C1–H3": 1.1, "C1–H4": 1.1, "C1–Si5": 1.88, "Si5–Cl6": 2.2, "Si5–Cl7": 2.12}, "bader_charge_e": -0.32, "bader_charges_e": {"C1": -0.71, "H2": 0.03, "H3": 0.02, "H4": 0.02, "Si5": 1.77, "Cl6": -0.7, "Cl7": -0.75}, "work_function_eV": {"clean": 4.92, "with_it": 4.92}, "d_band_centre_of_the_bonded_atoms_when_clean_eV": -0.32, "largest_move_of_a_slab_atom_Å": 0.21, "wavenumbers_cm-1": "26 51 87 116 155 163 175 199 220 284 360 451 682 756 775 1226 1392 1394 2933 3013 3024", "poses_and_their_eV_above_it_on_the_structures_mesh": [["Si to 1 Mo; Cl to 1 Mo", 0.0], ["Si to 1 Si; Cl to 1 Mo", 0.43], ["Si to 1 Mo and 1 Si; Cl to 2 Mo", 0.48]], "structure_Å": "C1 0.00 0.00 2.93; H2 0.23 0.51 3.87; H3 -0.85 -0.68 3.09; H4 0.87 -0.59 2.62; Si5 -0.42 1.26 1.60; Cl6 1.30 2.62 1.79; Cl7 -1.90 2.46 2.52; Mo(s) -0.55 0.85 -0.86; Mo(s) 1.38 2.89 -0.81"}, "run_times": ["a search for a fragment's poses with the learned potential PET-MAD (61 atoms): 313 s on 16 vCPUs (Intel Xeon).", "relaxations with a learned potential, and not DFT (61 atoms): 16 s on one shared H100.", "rev-vdW-DF2 relaxation of a slab, 6 runs (54 to 61 atoms): 20 to 225 s each on 16 vCPUs (AMD EPYC, Intel Xeon).", "rev-vdW-DF2 single point on a slab, with a search for lower electronic states, 3 runs (54 to 61 atoms): 17 to 331 s each on 16 vCPUs (AMD EPYC, Intel Xeon).", "r²SCAN+rVV10 single point on a slab, with a search for lower electronic states, 2 runs (54 to 61 atoms): 51 to 88 s each on 16 vCPUs (AMD EPYC).", "optB88-vdW single point on a slab, with a search for lower electronic states, 2 runs (54 to 61 atoms): 41 to 42 s each on 16 vCPUs (Intel Xeon).", "RPBE single point on a slab, with a search for lower electronic states, 2 runs (54 to 61 atoms): 34 to 41 s each on 16 vCPUs (Intel Xeon).", "rev-vdW-DF2 force constants of an adsorbate by finite differences in the DFT code, 2 runs (61 atoms): 189 to 255 s each on 16 vCPUs (AMD EPYC)."]}